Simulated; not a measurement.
{"property": "adsorption energy", "adsorbate": "Hhfac", "adsorbate_name": "hexafluoroacetylacetone (enol)", "adsorbate_formula": "C5H2F6O2", "surface": "bare cubic TaN(100), distorted", "series": ["Adsorption of the β-diketones on bare cubic TaN(100), distorted, changing the end groups", "Adsorption of Hhfac on the bare (100) faces of cubic nitrides and carbides, changing the compound"], "definition": "The energy of the slab with one adsorbate, less those of the relaxed clean slab and the free adsorbate, so that a negative one means binding. It has no zero-point, thermal or spin–orbit term.", "method": "Plane-wave PAW DFT, with a dipole correction and Gaussian smearing of 0.2 eV, extrapolated to none. r²SCAN+rVV10 relaxed the slabs at a cutoff of 570 eV with a Γ-centred 3×3 mesh. rev-vdW-DF2 and vdW-DF2 each relaxed the lowest structure and its references again, with no search of its own (so a looser form may be lower in it) and with the slab scaled to its own lattice, at 510 eV (570 for vdW-DF2). The free adsorbate is in a box, at Γ with 0.01 eV of smearing, relaxed from a conformer that the learned potential OrbMol chose. The DFT code's cutoffs are the middle of a smooth edge, and its single points have its search for lower electronic states. The slab's runs have no spin.", "slab": "The slab was cut from the bulk crystal, with 3 atomic layers. The lowest is held at the bulk's places. The best arrangements from annealing with the learned potential PET-MAD-S were at most 0.01 eV lower in DFT. Its cell has 48 Ta and 48 N, and one adsorbate on one side, which is 0.65 per nm².", "search": "The learned potential PET-MAD with D3 and another learned potential proposed poses from 240 starts and 48 further moves. DFT took a few steps in 10 trials, and went on to relax 3. The search was for the whole molecule, and didn't look for its reactions, whose products may lie much lower. Starts were put in contact, so a barrier may lie between the gas and a structure here.", "known_errors": "Against 5 measured energies of small molecules on RuO₂, IrO₂ and TiN, r²SCAN+rVV10 failed our check. It missed them by 0.47 eV on average (41% of their mean), mostly binding too strongly. The other methods' errors in the energies were 31% in rev-vdW-DF2, 17% in vdW-DF2 and 36% in RPBE. None of those adsorbates had F. Against the RPA on its own structures, on Cu, Ru, Mo and TiN, r²SCAN+rVV10 bound molecules more strongly by 0.42 eV on average (44%, in 38 cases), and atoms and radicals by 0.45 eV (12%, in 17). rev-vdW-DF2 did so by 21% and 13%. In 70 random cases, two searches that were at least as thorough as this one differed by over 0.05 eV in five (by up to 1.2 eV, or about 50%), and in a sixth only one of them found a minimum with the molecule whole. So a lower structure is missed in a few per cent or more. In 25 cases, 1.3 to 2 times the area moved the energy by 0.02 eV on average (1%), and 0.19 at most. On ten metallic faces two more held layers moved CO's and O's energies by 0.06 eV on average (2%), and by 0.13 at most. ", "notes": ["Real cubic TaN has vacancies. This perfect, thin slab distorts, which lifts one top N in four and lowers the energy by about 0.17 eV for each top Ta. That pattern is this cell's, not a measured one, and an adsorbate can change it.", "The energies here count from a higher, metastable form."], "adsorption_energy_eV": {"r²SCAN+rVV10": -4.28, "rev-vdW-DF2": -3.69, "vdW-DF2": -3.21}, "agreement": "The 3 functionals agree on the sign. They span 1.07 eV, or 25% of r²SCAN+rVV10's value.", "log10_of_the_desorption_rate_per_s": {"about": "Only an estimate, which takes the binding energy for the barrier. Its prefactor of 1e16 per second is assumed, and could be off by two or three powers of ten. Each 0.1 eV of error in the energy is about another, and r²SCAN+rVV10 mostly binds too strongly, so the true rate is probably higher, and may lie outside the range. A reaction may come first.", "150 °C": {"r²SCAN+rVV10": -35, "range_over_the_functionals": [-35, -22]}, "300 °C": {"r²SCAN+rVV10": -22, "range_over_the_functionals": [-22, -12]}}, "in_r²SCAN+rVV10": {"geometry": {"about": "A bond here is a distance within 0.4 Å of the sum of two covalent radii, or 0.3 Å with H.", "binding": "2 of its O are each bonded to 1 Ta of the surface; 2 of its C are each bonded to 1 Ta of the surface.", "bonds_to_the_surface": {"adsorbate O (which had bonds to 1 C) to surface Ta (which had 5 N among its neighbours)": {"ang": [2.1], "bond_index_ICOBI": [0.51]}, "adsorbate C (which had bonds to 2 C and 1 O) to surface Ta (which had 5 N among its neighbours)": {"ang": [2.34], "bond_index_ICOBI": [0.52]}, "adsorbate O (which had bonds to 1 C and 1 H) to surface Ta (which had 5 N among its neighbours)": {"ang": [2.28], "bond_index_ICOBI": [0.33]}, "adsorbate C (which had bonds to 2 C and 1 H) to surface Ta (which had 5 N among its neighbours)": {"ang": [2.82], "bond_index_ICOBI": [0.15]}}, "height_of_its_lowest_O_over_the_outermost_N_ang": 1.63, "its_most_changed_bonds_free_and_adsorbed_ang": {"C–O": [[1.307, 1.492], [1.233, 1.33]], "C–C": [[1.363, 1.481], [1.428, 1.375], [1.541, 1.523], [1.518, 1.51]], "O–H": [[1.011, 0.977]]}, "largest_move_in_the_slab_but_for_H_ang": {"N": 0.27}, "shortest_distance_to_its_periodic_images_ang": 5.36}, "parts_of_the_energy_eV": {"straining_the_slab": 0.69, "straining_the_adsorbate": 2.8, "between_its_periodic_images_without_the_slab": 0.0, "joining_the_two_in_those_shapes": -7.77}, "rVV10's_term_within_the_whole_eV": -0.8, "bader_charges_e": {"net_on_the_adsorbate's_atoms": -1.39, "at_its_closest_bonds_before_and_after": {"adsorbate O (which had bonds to 1 C)": [-1.15, -1.24], "adsorbate C (which had bonds to 2 C and 1 O)": [0.7, 0.17], "adsorbate O (which had bonds to 1 C and 1 H)": [-1.16, -1.14], "adsorbate C (which had bonds to 2 C and 1 H)": [0.01, -0.12]}}, "dipole_of_the_free_adsorbate_debye": 0.79, "work_function_clean_and_covered_eV": [3.35, 3.89], "d_band_centre_of_the_clean_site_from_the_fermi_level_eV": {"Ta": 0.56}, "other_relaxed_structures": [{"binding": "2 of its O are each bonded to 1 Ta of the surface; 1 of its C is bonded to 1 Ta of the surface; 2 of its F are each bonded to 1 Ta of the surface.", "closest_bonds": ["adsorbate O (which had bonds to 1 C) to surface Ta (which had 5 N among its neighbours), 2.04 Å", "adsorbate C (which had bonds to 2 C and 1 O) to surface Ta (which had 5 N among its neighbours), 2.32 Å"], "energy_from_the_same_zero_eV": -4.04}], "structure": {"about": "In Å, from the slab's nearest atom, with z along the outward normal.", "cell_ang": [[12.409, 0.0, 0.0], [0.0, 12.409, 0.0], [0.0, 0.0, 26.0]], "adsorbate": ["O -0.51 -0.19 2.03", "C -1.78 -0.21 2.42", "C -2.61 -1.30 2.46", "C -2.30 -2.71 2.12", "O -0.82 -2.95 2.05", "C -2.79 -3.64 3.20", "F -2.25 -3.40 4.41", "F -2.52 -4.93 2.92", "F -4.13 -3.52 3.34", "C -2.20 1.02 3.22", "F -1.70 0.93 4.47", "F -1.73 2.18 2.71", "F -3.53 1.14 3.34", "H -3.57 -1.16 2.95", "H -0.40 -2.12 2.36"], "nearest_atoms_of_the_slab": ["Ta 0.00 0.00 0.00", "Ta -0.04 -3.25 -0.07", "Ta -3.21 -3.08 0.00", "N -1.58 -1.59 -0.16", "N 1.44 -1.64 0.28", "Ta -3.25 -0.18 -0.05", "N -1.64 1.51 -0.04", "N -1.64 -4.77 -0.01", "N -4.85 -1.64 0.33", "N 1.56 1.51 0.36", "N -4.68 1.49 0.26", "Ta -3.29 3.13 -0.09", "N -4.68 -4.74 0.26", "N 1.53 -4.73 0.37", "Ta 0.02 2.96 -0.11", "Ta -3.29 -6.38 -0.09", "N -1.63 4.58 0.03"]}}, "as_the_other_functionals_relaxed_it": {"rev-vdW-DF2": {"lattice_longer_by_percent": 0.4, "bond_from_its_O_to_Ta_ang": 2.11}, "vdW-DF2": {"lattice_longer_by_percent": 2.9, "binding": "2 of its O are each bonded to 1 Ta of the surface; 1 of its C is bonded to 1 Ta of the surface.", "bond_from_its_O_to_Ta_ang": 2.09, "note": "Relaxed again without the adsorbate, its slab ended 0.05 eV below its first form in this functional, and its energies count from that lower one."}}, "orbital_levels_from_the_vacuum_eV": {"about": "An empty level within 1.2 eV of the vacuum is left out.", "r²SCAN+rVV10": {"free_adsorbate": {"highest_filled": -7.6, "lowest_empty": -3.84}}}, "runs_below": "They are those on the slab with its adsorbate, and any that ran out of memory. The references' had like inputs, and are left out with their warnings. The first steps were stopped after six on purpose, which the DFT code can call a failure.", "run_times": ["run in the DFT code that needed more memory, 13 runs: 126 to 339 s each on 8 vCPUs (AMD EPYC).", "relaxations with a learned potential, and not DFT (111 atoms): 34 s on one shared H100.", "search for poses with the learned potential PET-MAD-S 1.6.0 and D3 (111 atoms): 1,533 s on 16 vCPUs (AMD EPYC).", "r²SCAN+rVV10 first steps from several poses in the DFT code, 3 runs (111 atoms): 1,173 to 2,114 s each on 16 vCPUs (AMD EPYC).", "r²SCAN+rVV10 relaxation, 3 runs (111 atoms): 681 to 2,570 s each on 16 vCPUs (AMD EPYC, Intel Xeon).", "r²SCAN+rVV10 single point, 2 runs (111 atoms): 725 to 1,265 s each on 16 vCPUs (AMD EPYC).", "rev-vdW-DF2 relaxation (111 atoms): 972 s on 16 vCPUs (AMD EPYC).", "rev-vdW-DF2 single point (111 atoms): 194 s on 16 vCPUs (AMD EPYC).", "vdW-DF2 relaxation (111 atoms): 1,831 s on 16 vCPUs (AMD EPYC).", "vdW-DF2 single point (111 atoms): 270 s on 16 vCPUs (AMD EPYC)."]}